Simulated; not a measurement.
{"formula": "C12H9N5PtS2", "space_group": "P-1", "property": "orbital make-up of the electronic states", "method": {"name": "r²SCAN+rVV10, with Löwdin's projections of the states", "program": "our DFT code", "known_error": "In our tests on 61 crystals, our DFT code and VASP agreed within 0.05 eV on a centre and 1 point on a share nine times in ten, but another choice of orbitals often changes a share by 10 to 60% of itself, and typically moves a centre by 0.1 eV, or by 0.3 for an early metal's d and 0.7 for a metal's p."}, "notes": ["Our DFT code projects the states on free atoms' orbitals, made orthogonal by Löwdin's method, and our own script averages over energy, so counts and shares are approximate.", "A shell's centre is the mean energy of the middle 80% of its filled states, over all its element's atoms, and its marks are the means around their 10% and 90% points. Its count includes its share of the bonds, so a formally empty shell has one too.", "What a shell has below the lowest energy that is counted, as in the 2s bands of N, O and F, is left out, so its count can be short.", "Energies are from the valence-band top, and states are counted down to −12 eV. A shell may have gaps between its marks, so its centre is a mean and needn't be a level. Weight in a distant band can pull a mark far out, and the centre too.", "The shares of the highest filled and the lowest empty state are means over any states that are degenerate with them. Those within 0.3 eV can differ, since a flatter band nearby can outweigh that state.", "The rest of the states lies in shells that aren't named, such as most elements' outer s, or in no orbital, as between the atoms. Most metals' empty p shells aren't projected on, so their neighbours' counts and shares take in part of that weight.", "These states are calculated without spin–orbit coupling, which would split Pt 5d.", "The remaining notes are on the crystal's structure and ground state.", "In a crystal of molecules, the gap in r²SCAN+rVV10 was typically 35 to 45% narrower than by G₀W₀ in our tests."], "caution": "The crystal's structure or ground state is in some doubt; see the notes after the results.", "structure": {"cell": {"a": 7.362, "b": 9.848, "c": 9.73, "alpha": 95.08, "beta": 90.49, "gamma": 109.01}, "sites": [["Pt", "2i", 0.0011, -0.0049, 0.2692], ["C", "2i", 0.0684, 0.7132, 0.6272], ["C", "2i", 0.0648, 0.7277, 0.1536], ["C", "2i", 0.1599, 0.644, 0.0804], ["C", "2i", 0.2082, 0.9203, 0.0261], ["C", "2i", 0.2267, 0.3107, 0.7123], ["C", "2i", 0.2773, 0.701, 0.9763], ["C", "2i", 0.2698, 0.2696, 0.1412], ["C", "2i", 0.2979, 0.841, 0.9459], ["C", "2i", 0.378, 0.4268, 0.6715], ["C", "2i", 0.4152, 0.1623, 0.6851], ["C", "2i", 0.431, 0.7275, 0.3542], ["C", "2i", 0.4506, 0.5923, 0.3625], ["N", "2i", 0.0438, 0.5996, 0.6647], ["N", "2i", 0.0594, 0.3348, 0.7481], ["N", "2i", 0.0974, 0.8666, 0.1318], ["N", "2i", 0.2438, 0.1787, 0.7145], ["N", "2i", 0.2648, 0.3351, 0.0477], ["H", "2i", 0.056, 0.4348, 0.728], ["H", "2i", 0.1375, 0.5348, 0.1052], ["H", "2i", 0.2246, 0.0306, 0.0091], ["H", "2i", 0.3511, 0.6365, 0.9195], ["H", "2i", 0.2986, 0.7478, 0.3784], ["H", "2i", 0.3566, 0.5304, 0.6695], ["H", "2i", 0.3313, 0.5028, 0.3918], ["H", "2i", 0.385, 0.8886, 0.8626], ["H", "2i", 0.4229, 0.0552, 0.6909], ["S", "2i", 0.1078, 0.8715, 0.5653], ["S", "2i", 0.2915, 0.1803, 0.2749]], "relaxed_in": "r²SCAN+rVV10", "starting_structure": "a measured one from the Crystallography Open Database"}, "values": {"filled_shells": {"Pt 5d": {"electrons_per_atom": 8.6, "centre_eV": -2.17, "lower_mark_eV": -6.0, "upper_mark_eV": -0.6}, "C 2p": {"electrons_per_atom": 2.5, "centre_eV": -5.17, "lower_mark_eV": -9.1, "upper_mark_eV": -1.8}, "N 2p": {"electrons_per_atom": 3.5, "centre_eV": -4.63, "lower_mark_eV": -8.8, "upper_mark_eV": -1.3}, "H 1s": {"electrons_per_atom": 0.6, "centre_eV": -6.45, "lower_mark_eV": -9.8, "upper_mark_eV": -3.9}, "S 3p": {"electrons_per_atom": 4.2, "centre_eV": -3.23, "lower_mark_eV": -7.3, "upper_mark_eV": -0.4}}, "shares_within_0.3_eV_of_the_valence_band_top_percent": {"C 2p": 25, "N 2p": 25, "S 3p": 24, "Pt 5d": 23, "the rest": 2}, "shares_within_0.3_eV_of_the_conduction_band_bottom_percent": {"C 2p": 35, "N 2p": 23, "Pt 5d": 21, "S 3p": 9, "H 1s": 1, "the rest": 10}, "shares_of_the_highest_filled_state_percent": {"C 2p": 30, "N 2p": 28, "Pt 5d": 22, "S 3p": 19, "the rest": 2}, "shares_of_the_lowest_empty_state_percent": {"C 2p": 31, "Pt 5d": 24, "N 2p": 23, "S 3p": 10, "H 1s": 2, "the rest": 11}}, "ground_state": {"method": "r²SCAN+rVV10", "program": "our DFT code", "energy_above_hull_meV_per_atom": 247, "magnetic_order": "none"}, "notes_on_the_results": {"notes": ["The remaining notes are on the crystal's structure and ground state.", "The crystal's relaxation moved far from the starting structure."]}, "run_times": {"this_property": ["Our DFT code, r²SCAN+rVV10 single point with density of states (58 atoms, 36 k-points, 288-point k-mesh for the density of states): 5.8 min on 16 vCPUs (Intel Xeon)."]}}